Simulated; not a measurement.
{"material": "R-3m Bi(01-12) on Pnma Ir₂Si(010)", "family": "joints between two conductors", "design": {"substrate": "Ir2Si", "film": "Bi", "fit": 1}, "method": "One abrupt interface between two stoichiometric slabs in vacuum, at 0 K, with the film strained to the substrate. Indices are on the axes of each space group's standard setting. Each crystal was relaxed beforehand in r²SCAN+rVV10 in VASP. The learned potential PET-MAD ranked its faces and endings, and with D3 chose the arrangement, and but for magnetic metals and some other magnets set the film's thinning and inner displacements and each slab's far face, which DFT holds as they are. r²SCAN+rVV10 in our DFT code (PAW, 480 eV, dipole correction) relaxed up to 6 Å on each side of the interface, and the same atoms of each slab alone, for up to three pairs of endings. The values are those of the pair with the highest work of separation less the cost of its two cuts, which is the potential's less what the bare slabs gain in DFT.", "check_against_measurements": {"summary": "The works were compared with published values for 30 pairs. The 6 pairs of solid elements, whose values rest on estimated surface energies, were 0.27 J/m² off (root mean square), but the 24 of a metal on a carbide, nitride or boride, mostly measured as liquid drops and then raised by 28% (the median by which the solid metals' calculated surface energies exceed their liquids' measured surface tensions), were 1.3 J/m² too high on average, and their differences hardly beat predicting none (1.15 against 1.26 J/m²). The work functions of 41 faces, nearly all of elements, were 0.31 eV off, and 0.11 eV too low on average. Works between other compounds, and the distance, are unchecked. About a fifth of the library was added after this comparison: most of its magnets, ordered alloys and semimetals, every crystal of over 24 atoms, and those with Pr, Nd or a noble gas.", "properties": {"work of separation": {"bar": "missed, with an error in a change of 1.18 J/m², against a bar of 0.45 and 1.44 for predicting no change", "least_change_taken_as_resolved": "1.45 J/m²"}, "contact potential": {"bar": "missed, with an error in a change of 0.41 eV, against a bar of 0.30 and 0.82 for predicting no change", "least_change_taken_as_resolved": "0.45 eV"}}}, "warnings": ["So thin a slab of Bi(01-12) tends to pair its four planes into two bilayers, and then lacks the bulk's interior.", "Nothing tests how far the two crystals would react in time, or whether this interface could be grown. Other faces, endings or oxygen contents can give very different values."], "caution": "Some of these results are doubtful; see the notes after them.", "substrate": {"formula": "Ir2Si", "space_group": "Pnma", "lattice_lengths_A": [5.265, 3.976, 7.646], "face": "(010)", "cells_in_the_ending": 1, "outer_planes_before_relaxing": "Ir₄Si₂, Ir₄Si₂ at 2.0 Å", "on_the_relaxed_bare_face": "each element's outermost atom lies at a depth of 0.0 Å for Si and 0.1 Å for Ir", "bare_work_function_eV": 5.21}, "film": {"formula": "Bi", "space_group": "R-3m", "lattice_lengths_A": [4.524, 4.524, 12.052], "face": "(01-12)", "cells_in_the_ending": 1, "outer_planes_before_relaxing": "Bi₂, Bi₂ at 3.4 Å", "note": "The lattice lengths are the unstrained crystal's, and the bare levels the strained film's.", "bare_work_function_eV": 3.77}, "fit": "6 cells of Bi(01-12) on 3 of Ir₂Si(010), with [01-1-1] along [10-1], in 120.8 Å² and 156 atoms; the film is strained by −2.3% and −4.9% in the plane and +2.1% along its normal", "values": {"work_of_separation_J_per_m2": 1.99, "shortest_distance_across_A": 2.71, "contact_potential_eV": -1.44}, "standard_errors": {}, "definitions": {"work_of_separation_J_per_m2": "The energy to part the interface into two relaxed slabs, with the film still strained.", "shortest_distance_across_A": "The shortest distance between an atom of the substrate and one of the film.", "contact_potential_eV": "The film's work function less the substrate's, on the bare faces that join."}, "search": ["the learned potential PET-MAD, with D3's dispersion, relaxed 32 placings, and has a work of separation of 1.95 J/m² for this one", "Ir₂Si ends, before relaxing and in one cell of its face, in Ir₄Si₂, Ir₄Si₂ at 2.0 Å", "Bi ends, before relaxing and in one cell of its face, in Bi₂, Bi₂ at 3.4 Å"], "other_endings": [], "bonding": "shortest distance across 2.71 Å (Bi–Ir, the film's atom first); contacts within 1.17 times their covalent radii and 0.7 Å of both atoms' shortest: Bi–Ir 18.2 per nm² at 2.71–3.28 Å, Bi–Si 0.8 per nm² at 2.92 Å", "structure": {"cell_A": [[5.265, 7.646, 0.0], [-10.529, 7.646, 0.0], [0.0, 0.0, 35.84]], "symbols": "Ir Ir Ir Ir Si Si Ir Ir Ir Ir Si Si Ir Ir Ir Ir Si Si Ir Ir Ir Ir Si Si Ir Ir Ir Ir Si Si Ir Ir Ir Ir Si Si Ir Ir Ir Ir Si Si Ir Ir Ir Ir Si Si Ir Ir Ir Ir Si Si Ir Ir Ir Ir Si Si Ir Ir Ir Ir Si Si Ir Ir Ir Ir Si Si Ir Ir Ir Ir Si Si Ir Ir Ir Ir Si Si Ir Ir Ir Ir Si Si Ir Ir Ir Ir Si Si Ir Ir Ir Ir Si Si Ir Ir Ir Ir Si Si Bi Bi Bi Bi Bi Bi Bi Bi Bi Bi Bi Bi Bi Bi Bi Bi Bi Bi Bi Bi Bi Bi Bi Bi Bi Bi Bi Bi Bi Bi Bi Bi Bi Bi Bi Bi Bi Bi Bi Bi Bi Bi Bi Bi Bi Bi Bi Bi", "substrate_atoms": 108, "positions_from_the_learned_potential_A": [[-2.55, 9.93, 6.64], [-5.18, 9.18, 6.64], [-7.06, 7.08, 6.61], [-4.43, 12.04, 6.61], [-1.6, 12.17, 6.53], [-9.5, 6.94, 6.53], [-2.75, 13.05, 8.56], [-5.38, 6.07, 8.56], [-3.51, 8.15, 8.58], [-0.88, 10.97, 8.59], [-3.73, 10.72, 8.53], [-1.1, 8.39, 8.53], [-2.52, 9.92, 10.52], [-5.15, 9.2, 10.52], [-7.04, 7.1, 10.54], [-4.41, 12.02, 10.54], [-1.57, 12.24, 10.55], [-9.47, 6.87, 10.55], [-2.75, 13.04, 12.51], [-5.41, 6.09, 12.54], [-3.51, 8.17, 12.53], [-0.88, 10.93, 12.51], [-3.69, 10.72, 12.5], [-1.1, 8.4, 12.51], [-2.54, 9.92, 14.42], [-5.11, 9.14, 14.58], [-7.1, 7.08, 14.51], [-4.36, 12.08, 14.51], [-1.66, 12.27, 14.65], [-9.48, 6.9, 14.53], [-2.71, 13.05, 16.75], [-5.23, 6.78, 16.52], [-3.06, 8.61, 16.77], [-0.95, 10.65, 16.5], [-3.68, 10.88, 16.53], [-0.75, 8.21, 16.46], [-7.81, 9.93, 6.64], [0.09, 1.53, 6.64], [3.47, 7.08, 6.61], [0.84, 4.39, 6.61], [-6.87, 12.17, 6.53], [1.03, 6.94, 6.53], [2.51, 5.4, 8.56], [-5.38, 13.71, 8.56], [-8.77, 8.15, 8.58], [-6.14, 10.97, 8.59], [1.53, 3.07, 8.53], [-6.36, 8.39, 8.53], [-7.78, 9.92, 10.52], [0.12, 1.55, 10.52], [3.49, 7.1, 10.54], [0.86, 4.37, 10.54], [-6.83, 12.24, 10.55], [1.06, 6.87, 10.55], [2.51, 5.36, 12.51], [-5.39, 13.74, 12.51], [-8.74, 8.19, 12.5], [-6.09, 10.89, 12.54], [1.53, 3.04, 12.49], [-6.31, 8.4, 12.56], [-7.78, 9.92, 14.47], [0.09, 1.56, 14.41], [3.48, 7.11, 14.45], [0.83, 4.35, 14.45], [-6.78, 12.28, 14.47], [1.08, 6.81, 14.56], [2.53, 5.41, 16.42], [-5.4, 13.78, 16.54], [-8.87, 8.3, 16.43], [-6.09, 11.01, 16.43], [1.66, 3.17, 16.45], [-6.57, 8.7, 16.48], [-2.55, 2.29, 6.64], [0.09, 9.18, 6.64], [-1.8, 7.08, 6.61], [-4.43, 4.39, 6.61], [-1.6, 4.52, 6.53], [-4.24, 6.94, 6.53], [-2.75, 5.4, 8.56], [-0.12, 6.07, 8.56], [1.76, 8.15, 8.58], [-0.88, 3.32, 8.59], [-3.73, 3.07, 8.53], [4.17, 8.39, 8.53], [-2.52, 2.28, 10.52], [0.12, 9.2, 10.52], [-1.78, 7.1, 10.54], [-4.41, 4.37, 10.54], [-1.57, 4.6, 10.55], [-4.2, 6.87, 10.55], [-2.78, 5.36, 12.59], [-0.13, 6.09, 12.53], [1.76, 8.2, 12.5], [-0.88, 3.3, 12.5], [-3.74, 3.08, 12.55], [4.17, 8.42, 12.47], [-2.52, 2.26, 14.47], [0.11, 9.18, 14.44], [-1.77, 7.08, 14.56], [-4.56, 4.37, 14.57], [-1.55, 4.56, 14.6], [-4.09, 6.8, 14.52], [-2.8, 5.18, 16.56], [-0.12, 5.95, 16.65], [1.78, 8.21, 16.44], [-0.72, 3.12, 16.49], [-3.76, 2.97, 16.42], [4.21, 8.35, 16.47], [-3.8, 13.07, 29.31], [-6.95, 12.16, 28.87], [-6.91, 12.33, 25.81], [-3.91, 12.77, 26.07], [2.98, 7.77, 22.88], [-6.96, 12.0, 22.52], [-6.03, 10.91, 19.12], [-3.18, 12.12, 19.47], [-6.43, 9.24, 29.31], [-9.58, 8.34, 28.87], [-9.55, 8.51, 25.81], [-6.54, 8.94, 26.07], [0.49, 4.13, 22.9], [-9.79, 8.02, 22.65], [-7.97, 7.48, 18.85], [-4.6, 8.04, 19.02], [3.22, 7.97, 29.31], [0.07, 7.06, 28.87], [0.11, 7.24, 25.81], [3.11, 7.67, 26.07], [-0.38, 10.37, 22.84], [-0.12, 6.98, 22.12], [1.51, 5.4, 18.92], [-5.83, 14.26, 19.17], [0.59, 4.15, 29.31], [-2.56, 3.24, 28.87], [-2.53, 3.41, 25.81], [0.48, 3.85, 26.07], [-3.06, 6.47, 22.9], [-2.65, 3.1, 22.43], [-1.26, 3.0, 19.16], [1.44, 2.46, 20.42], [-0.29, 10.52, 29.31], [-3.44, 9.61, 28.87], [-3.4, 9.78, 25.81], [-0.4, 10.22, 26.07], [-3.78, 12.76, 22.87], [-3.56, 9.38, 22.3], [-1.54, 9.47, 19.05], [1.77, 8.48, 19.17], [-2.92, 6.7, 29.31], [-6.07, 5.79, 28.87], [-6.04, 5.96, 25.81], [-3.03, 6.39, 26.07], [-6.52, 8.99, 22.9], [-6.11, 5.59, 21.99], [-5.04, 4.75, 18.32], [-1.77, 6.09, 18.92]], "relaxed_positions_A": [[-2.55, 9.93, 6.64], [-5.18, 9.18, 6.64], [-7.06, 7.08, 6.61], [-4.43, 12.04, 6.61], [-1.6, 12.17, 6.53], [-9.5, 6.94, 6.53], [-2.75, 13.05, 8.56], [-5.38, 6.07, 8.56], [-3.51, 8.15, 8.58], [-0.88, 10.97, 8.59], [-3.73, 10.72, 8.53], [-1.1, 8.39, 8.53], [-2.52, 9.92, 10.52], [-5.15, 9.2, 10.52], [-7.04, 7.1, 10.54], [-4.41, 12.02, 10.54], [-1.57, 12.24, 10.55], [-9.47, 6.87, 10.55], [-2.75, 13.03, 12.53], [-5.41, 6.1, 12.56], [-3.53, 8.18, 12.54], [-0.87, 10.91, 12.5], [-3.71, 10.71, 12.51], [-1.14, 8.42, 12.52], [-2.54, 9.91, 14.45], [-5.12, 9.18, 14.56], [-7.1, 7.07, 14.56], [-4.35, 12.09, 14.51], [-1.62, 12.28, 14.61], [-9.48, 6.9, 14.57], [-2.76, 12.96, 16.72], [-5.15, 7.0, 16.62], [-2.98, 8.6, 16.92], [-1.0, 10.69, 16.46], [-3.75, 10.8, 16.51], [-0.72, 8.23, 16.42], [-7.81, 9.93, 6.64], [0.09, 1.53, 6.64], [3.47, 7.08, 6.61], [0.84, 4.39, 6.61], [-6.87, 12.17, 6.53], [1.03, 6.94, 6.53], [2.51, 5.4, 8.56], [-5.38, 13.71, 8.56], [-8.77, 8.15, 8.58], [-6.14, 10.97, 8.59], [1.53, 3.07, 8.53], [-6.36, 8.39, 8.53], [-7.78, 9.92, 10.52], [0.12, 1.55, 10.52], [3.49, 7.1, 10.54], [0.86, 4.37, 10.54], [-6.83, 12.24, 10.55], [1.06, 6.87, 10.55], [2.5, 5.35, 12.51], [-5.38, 13.76, 12.52], [-8.72, 8.2, 12.5], [-6.09, 10.89, 12.52], [1.49, 3.03, 12.49], [-6.32, 8.41, 12.57], [-7.78, 9.96, 14.45], [0.12, 1.56, 14.39], [3.5, 7.12, 14.46], [0.82, 4.37, 14.48], [-6.75, 12.32, 14.46], [1.11, 6.8, 14.52], [2.53, 5.46, 16.43], [-5.38, 13.81, 16.59], [-8.91, 8.41, 16.47], [-6.12, 11.05, 16.41], [1.77, 3.21, 16.45], [-6.61, 8.77, 16.42], [-2.55, 2.29, 6.64], [0.09, 9.18, 6.64], [-1.8, 7.08, 6.61], [-4.43, 4.39, 6.61], [-1.6, 4.52, 6.53], [-4.24, 6.94, 6.53], [-2.75, 5.4, 8.56], [-0.12, 6.07, 8.56], [1.76, 8.15, 8.58], [-0.88, 3.32, 8.59], [-3.73, 3.07, 8.53], [4.17, 8.39, 8.53], [-2.52, 2.28, 10.52], [0.12, 9.2, 10.52], [-1.78, 7.1, 10.54], [-4.41, 4.37, 10.54], [-1.57, 4.6, 10.55], [-4.2, 6.87, 10.55], [-2.77, 5.36, 12.6], [-0.14, 6.12, 12.54], [1.78, 8.22, 12.49], [-0.9, 3.29, 12.53], [-3.72, 3.06, 12.56], [4.16, 8.44, 12.48], [-2.48, 2.3, 14.54], [0.12, 9.17, 14.42], [-1.82, 7.1, 14.57], [-4.51, 4.35, 14.52], [-1.54, 4.6, 14.67], [-4.14, 6.79, 14.54], [-2.79, 4.93, 16.71], [-0.14, 5.96, 16.62], [1.77, 8.17, 16.41], [-0.57, 3.07, 16.58], [-3.92, 2.88, 16.42], [4.16, 8.37, 16.46], [-3.44, 12.7, 29.15], [-6.59, 11.79, 28.7], [-6.55, 11.96, 25.65], [-3.55, 12.4, 25.91], [3.41, 7.34, 22.76], [-6.62, 11.56, 22.38], [-6.23, 10.76, 19.15], [-3.53, 12.15, 19.41], [-6.07, 8.88, 29.15], [-9.22, 7.97, 28.7], [-9.19, 8.14, 25.65], [-6.18, 8.57, 25.91], [0.88, 3.58, 22.63], [-9.38, 7.74, 22.44], [-7.66, 7.3, 18.71], [-4.53, 8.17, 19.24], [3.58, 7.6, 29.15], [0.43, 6.69, 28.7], [0.47, 6.87, 25.65], [3.47, 7.3, 25.91], [-0.04, 9.92, 22.75], [0.24, 6.48, 22.01], [1.4, 5.16, 18.88], [-6.03, 14.44, 19.21], [0.95, 3.78, 29.15], [-2.2, 2.87, 28.7], [-2.17, 3.04, 25.65], [0.84, 3.48, 25.91], [-2.66, 6.08, 22.78], [-2.32, 2.64, 22.48], [-1.87, 3.31, 19.02], [0.94, 2.05, 19.71], [0.07, 10.15, 29.15], [-3.08, 9.24, 28.7], [-3.04, 9.42, 25.65], [-0.04, 9.85, 25.91], [-3.43, 12.46, 22.75], [-3.23, 9.0, 22.28], [-1.49, 9.75, 19.11], [1.68, 8.41, 19.13], [-2.56, 6.33, 29.15], [-5.71, 5.42, 28.7], [-5.68, 5.59, 25.65], [-2.67, 6.03, 25.91], [-6.19, 8.61, 22.78], [-5.75, 5.17, 22.05], [-5.19, 4.88, 18.31], [-1.79, 6.43, 18.84]], "largest_force_eV_per_A": 0.079}, "notes_on_the_results": {"warnings": ["Bi has few states at its Fermi level, which its faces, strain or doping can therefore move, and it's calculated without spin–orbit coupling.", "The joined cell has rearranged, moving an atom of Bi in Bi by 2.2 Å, and another search could end elsewhere."]}, "run_times": ["structure search with the learned potential PET-MAD and D3 (156 atoms): 209 s on 16 vCPUs (Intel Xeon).", "r²SCAN+rVV10 relaxation of a slab in our DFT code, 3 runs (48 to 156 atoms): 67 to 1,019 s each on 16 vCPUs (AMD EPYC).", "r²SCAN+rVV10 single point of a slab in our DFT code, 2 runs (108 to 156 atoms): 196 to 400 s each on 60 vCPUs (AMD EPYC, Intel Xeon).", "r²SCAN+rVV10 single point of a slab in our DFT code (48 atoms): 99 s on 16 vCPUs (Intel Xeon)."]}